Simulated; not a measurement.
{"formula": "Ag2CuCdCl6", "space_group": "P1", "property": "orbital make-up of the electronic states", "method": {"name": "r²SCAN+U (U = 3 eV on Cu), with Löwdin's projections of the states", "program": "our DFT code", "known_error": "In our tests on eleven compounds of Cr to Ni, VASP's U, which acts on other orbitals than our DFT code's, gave the d states 1 to 9 points more of the valence edge, in one made the lowest empty state another band's, and moved the d states' centre up by up to 0.4 eV and the anion's p down by up to 0.6 in the five where those were compared, while another choice of orbitals often changes a share by 10 to 60% of itself."}, "notes": ["Our DFT code projects the states on free atoms' orbitals, made orthogonal by Löwdin's method, and our own script averages over energy, so counts and shares are approximate.", "A shell's centre is the mean energy of the middle 80% of its filled states, over all its element's atoms, and its marks are the means around their 10% and 90% points. Its count includes its share of the bonds, so a formally empty shell has one too.", "In our tests against measurement (in arXiv:1505.05245 and arXiv:2007.11150), r²SCAN put the d states of Zn and Cd 1.6 to 3.2 eV too high.", "Energies are from the valence-band top, and states are counted down to −12 eV, or −17 for Cd 4d and Cl 3p. A shell may have gaps between its marks, so its centre is a mean and needn't be a level. Weight in a distant band can pull a mark far out, and the centre too.", "The U lowers the filled states of the shell that it acts on and raises the empty ones, so these figures depend on its size.", "The shares of the highest filled and the lowest empty state are means over any states that are degenerate with them. Those within 0.3 eV can differ, since a flatter band nearby can outweigh that state.", "The rest of the states lies in shells that aren't named, such as most elements' outer s, or in no orbital, as between the atoms. Most metals' empty p shells aren't projected on, so their neighbours' counts and shares take in part of that weight.", "The remaining notes are on the crystal's structure and ground state.", "In our tests on five chlorides and bromides, the gap in r²SCAN with a U was up to 1.5 eV too narrow.", "r²SCAN+U can choose the wrong magnetic order, or give one to a crystal that really has none.", "Where Cu is beyond divalent, the gap and the moments can be false: r²SCAN with a U gave both to LaCuO₃, whose films are paramagnetic metals (Wang et al., arXiv:2504.07369, 2025)."], "caution": "The crystal's structure or ground state is in some doubt; see the notes after the results.", "structure": {"cell": {"a": 6.559, "b": 6.604, "c": 6.802, "alpha": 62.59, "beta": 90.09, "gamma": 63.69}, "sites": [["Ag", "1a", 0, 0, 0], ["Ag", "1a", 0.4824, 0.0213, 0.5029], ["Cu", "1a", 0.1996, 0.5793, 0.6312], ["Cd", "1a", 0.7012, 0.5773, 0.1369], ["Cl", "1a", 0.0935, 0.4689, 0.384], ["Cl", "1a", 0.3031, 0.7134, 0.8557], ["Cl", "1a", 0.421, 0.7239, 0.3879], ["Cl", "1a", 0.5909, 0.0555, 0.8753], ["Cl", "1a", 0.8134, 0.1008, 0.3472], ["Cl", "1a", 0.9662, 0.4552, 0.8551]], "relaxed_in": "r²SCAN+U (U = 3 eV on Cu)", "starting_structure": "a calculated one from the Alexandria database"}, "values": {"filled_shells": {"Ag 4d": {"electrons_per_atom": 9.9, "centre_eV": -1.58, "lower_mark_eV": -3.2, "upper_mark_eV": -0.3}, "Cu 3d": {"electrons_per_atom": 9.4, "centre_eV": -3.81, "lower_mark_eV": -5.3, "upper_mark_eV": -2.1}, "Cd 4d": {"electrons_per_atom": 10.0, "centre_eV": -7.65, "lower_mark_eV": -7.8, "upper_mark_eV": -7.2}, "Cl 3p": {"electrons_per_atom": 5.6, "centre_eV": -2.63, "lower_mark_eV": -4.6, "upper_mark_eV": -0.6}}, "shares_within_0.3_eV_of_the_valence_band_top_percent": {"Ag 4d": 49, "Cl 3p": 48, "Cu 3d": 1, "the rest": 1}, "shares_within_0.3_eV_of_the_conduction_band_bottom_percent": {"Cu 3d": 50, "Cl 3p": 41, "Ag 4d": 5, "the rest": 4}, "shares_of_the_highest_filled_state_percent": {"Cl 3p": 51, "Ag 4d": 45, "Cu 3d": 2, "the rest": 1}, "shares_of_the_lowest_empty_state_percent": {"Cu 3d": 50, "Cl 3p": 40, "Ag 4d": 4, "the rest": 5}}, "ground_state": {"method": "r²SCAN+U", "program": "our DFT code", "energy_above_hull_meV_per_atom": 44, "magnetic_order": "antiferromagnetic"}, "notes_on_the_results": {"notes": ["The remaining notes are on the crystal's structure and ground state.", "The electrons with a U may settle in several states, and this is the lowest that a search found in this cell."]}, "run_times": {"this_property": ["Our DFT code, r²SCAN+U single point with density of states (20 atoms, 75 k-points, 450-point k-mesh for the density of states, spin-polarised): 7.0 min on 16 vCPUs (Intel Xeon)."]}}